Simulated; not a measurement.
{"material": "amorphous SiO₂/largely crystalline HfO₂ with an oxide layer of 50% Mg and 50% Rb", "family": "dipole layers between amorphous silica and largely crystalline hafnia", "design": {"dopant": "Rb", "codopant": "Mg", "share": 50}, "added_cations_1e14_per_cm2": {"Mg": 3.63, "Rb": 3.63}, "method": "Learned potentials made this structure. NEP89 quenched the two films, and PET-MAD relaxed them, and then, with every mass set to 25 u, melted the middle of the stack at 5000 K, held it at 3200 K for 4.5 ps, cooled it to 1400 K in 9 ps and then to 100 K, and relaxed it. r²SCAN at 500 eV (PAW, Γ point, dipole correction) then relaxed it for up to 12 steps, towards 0.12 eV/Å. Atoms tagged 0 stayed where the potentials put them, and those tagged 2 moved as one body. The undoped stacks' and crystalline oxides' values were calculated beforehand in the DFT code, with the same PAW files. A threshold shift is the vacuum step of a blank, which is the same stack with a layer of HfO₂, less this stack's.", "check_against_measurements": "This method missed its check: for six elements, differences between mean shifts were 0.32 V off, where 0.25 was allowed and predicting no change gives 0.44. That supports a large change's direction, and not its size. The other quantities are unchecked. No measured shift was compared for Rb.", "limits": "There is no silicon channel, gate metal or fixed charge, and the layer was put at the interface by hand. The potentials have no explicit long-range electrostatics. PET-MAD's energies favour large dipoles more than r²SCAN's do, so it probably exaggerates differences between layers. The slab's free faces can set its gap. The melt's height is fixed by an assumed volume for each oxide, which the added thickness mostly repeats.", "note": "This is one small glass. Its step scatters from glass to glass by 0.6 to 1.2 V, depending on the layer, so only the mean of many is a prediction. A state's shares are as the DFT code divides it among the atoms, and another division would give other shares.", "zero_of_the_shifts": "The blank only adds HfO₂ to HfO₂, which should shift nothing, yet its vacuum step lies 0.26 ± 0.05 V from that of the stack with no layer, for an unknown cause. So the zero of these shifts is unsure by about that much, and those from the blank were mostly more negative than the measured ones.", "threshold_shift_of_all_cells_V": {"mean": -1.329, "standard_error": 0.092, "cells": 126, "mean_from_the_stack_with_no_layer": -1.071}, "r2SCAN": {"vacuum_step_hafnia_less_silica_eV": -0.646, "slab_gap_eV": 3.882, "highest_filled_state_shares": {"O": 0.94, "Si": 0.03, "Hf": 0.01, "Rb": 0.0, "Mg": 0.01}, "lowest_empty_state_shares": {"O": 0.44, "Si": 0.01, "Hf": 0.51, "Rb": 0.03, "Mg": 0.01}, "threshold_shift_V": -0.874, "largest_force_left_eV_per_angstrom": 0.111, "dopants": {"Mg": {"effective_coordination_number": 4.69, "oxygen_bond_angstrom": 2.051, "share_of_its_oxygens_on_Si": 0.4, "share_of_its_oxygens_on_Hf": 0.6}, "Rb": {"effective_coordination_number": 7.01, "oxygen_bond_angstrom": 3.07, "share_of_its_oxygens_on_Si": 0.75, "share_of_its_oxygens_on_Hf": 0.25}}, "Si_O_Si_bridges": 47, "oxygens_on_one_Si": 4, "O_O_bonds": 0}, "structure_from_the_learned_potentials": {"cell_angstrom": [10.5, 10.5, 29.0], "elements": "O Si O Si O O O Si O O Si Si O O Si Si O Si O Si O O O O O O Si O O Si Si O Si O O O O O O O O O Si O Si Si Si Si O O O O O O O O Si Si O O O O Si Si O O Si O O O O Si O O Hf O Hf O O O O O O O Hf Hf O Hf O O O O O O O O O O O Hf O Hf O O O Hf Hf O Hf O Hf O O O O Hf O O O O O Hf Hf Hf O Hf O Hf O O O O O Hf Hf O Hf Hf Hf O Hf O Hf O Rb O Mg O O O O Mg Rb Mg O Rb Rb Mg", "tags": "10011010111001110001011000111001110010000001100101111000100010110011111012112111111111122212211122222221211122212221212122211111222121122221112211111111111111", "positions_angstrom": [[5.591, 1.07, 12.488], [8.084, 5.656, 6.747], [2.458, 1.23, 7.943], [0.215, 1.414, 12.544], [4.126, 6.064, 10.035], [4.621, 7.228, 5.652], [2.467, 3.004, 9.991], [8.967, 0.831, 7.331], [4.163, 7.178, 12.362], [5.792, 8.347, 10.718], [2.742, 3.347, 11.564], [7.81, 8.662, 6.948], [7.625, 8.585, 8.581], [8.448, 6.725, 10.952], [3.238, 6.345, 11.362], [6.649, 9.266, 9.698], [8.011, 5.58, 8.375], [2.859, 3.557, 5.914], [8.404, 7.239, 6.42], [8.255, 6.642, 12.629], [5.014, 1.647, 7.39], [7.374, 8.961, 12.559], [8.615, 5.015, 12.88], [6.356, 9.006, 6.316], [0.539, 3.223, 8.111], [4.599, 8.04, 8.115], [5.738, 2.353, 11.51], [9.102, 4.345, 10.35], [6.6, 6.702, 12.883], [5.016, 5.669, 6.066], [3.93, 6.607, 8.541], [7.454, 10.447, 10.503], [1.24, 7.38, 9.384], [2.571, 4.954, 11.91], [9.648, 1.973, 6.382], [4.716, 5.544, 7.644], [0.631, 0.6, 11.024], [10.43, 6.488, 9.099], [6.643, 5.344, 5.982], [5.637, 10.237, 8.905], [2.336, 6.854, 8.299], [2.965, 3.714, 7.525], [6.07, 1.26, 8.536], [7.085, 3.198, 11.861], [5.725, 8.032, 12.379], [10.417, 3.417, 6.593], [4.815, 8.59, 6.586], [8.397, 9.855, 11.688], [9.85, 0.458, 8.626], [9.516, 9.135, 10.734], [9.178, 0.262, 12.74], [9.699, 2.702, 12.282], [1.935, 7.247, 10.873], [3.967, 4.629, 5.319], [7.546, 1.38, 7.889], [0.984, 8.976, 9.191], [5.364, 0.21, 13.928], [3.644, 0.997, 6.801], [3.87, 9.921, 6.371], [9.304, 4.615, 6.362], [4.353, 3.16, 11.802], [1.226, 3.705, 5.61], [8.995, 5.84, 9.684], [8.622, 3.775, 11.8], [8.76, 9.914, 6.543], [3.258, 1.998, 5.554], [10.486, 10.104, 9.87], [5.011, 9.201, 13.319], [5.782, 2.099, 9.896], [9.119, 7.492, 13.674], [0.54, 1.044, 14.078], [2.073, 2.758, 8.478], [1.611, 2.677, 16.325], [3.315, 9.039, 21.859], [8.626, 3.485, 18.065], [8.527, 7.634, 19.946], [1.563, 7.924, 22.145], [1.602, 7.653, 19.967], [1.652, 2.377, 19.957], [1.524, 5.146, 19.663], [6.666, 10.085, 17.924], [10.348, 2.128, 18.094], [5.09, 2.374, 20.053], [3.537, 10.107, 17.942], [3.369, 0.958, 19.558], [3.254, 6.214, 19.507], [5.099, 10.325, 19.91], [10.314, 0.011, 23.248], [8.562, 4.109, 23.674], [5.061, 4.108, 23.681], [3.348, 7.601, 17.962], [8.565, 1.303, 23.623], [1.565, 9.363, 23.671], [5.059, 7.638, 20.016], [1.732, 2.439, 12.392], [10.343, 7.83, 17.987], [10.313, 9.039, 21.858], [8.562, 9.361, 23.674], [5.063, 6.552, 23.624], [3.315, 5.259, 23.25], [10.31, 1.262, 21.663], [3.315, 0.008, 23.25], [1.56, 6.553, 23.616], [1.293, 10.214, 16.641], [1.559, 1.304, 23.62], [10.352, 1.014, 19.661], [10.325, 6.272, 19.446], [8.51, 2.354, 19.943], [6.813, 0.009, 23.25], [3.316, 3.789, 21.859], [8.562, 2.673, 22.148], [8.8, 9.787, 16.302], [6.809, 3.79, 21.86], [3.315, 1.262, 21.668], [5.064, 9.36, 23.677], [1.584, 3.534, 18.115], [6.808, 6.513, 21.668], [6.778, 7.551, 17.948], [6.811, 9.04, 21.858], [10.335, 4.721, 17.809], [10.313, 6.511, 21.663], [8.562, 7.924, 22.147], [6.812, 5.258, 23.252], [1.709, 8.923, 18.095], [5.093, 5.129, 19.821], [8.448, 8.809, 18.01], [8.617, 5.112, 19.624], [5.081, 8.86, 18.445], [1.566, 4.111, 23.673], [3.314, 6.512, 21.666], [5.067, 1.303, 23.626], [6.79, 4.694, 17.887], [8.564, 6.55, 23.618], [5.078, 3.647, 18.456], [6.902, 6.181, 19.502], [10.314, 3.787, 21.858], [5.063, 7.922, 22.149], [1.565, 2.673, 22.146], [10.314, 5.259, 23.247], [3.547, 2.198, 18.002], [6.825, 0.953, 19.542], [8.737, 10.333, 19.342], [5.062, 2.672, 22.15], [6.812, 1.264, 21.666], [0.542, 4.42, 14.461], [3.371, 4.728, 17.968], [2.91, 1.089, 16.319], [8.645, 2.536, 16.266], [6.644, 2.173, 17.97], [6.759, 0.188, 14.739], [4.127, 0.697, 14.822], [8.39, 9.391, 14.352], [1.929, 9.074, 14.068], [7.434, 0.895, 16.417], [1.504, 10.335, 19.539], [6.59, 4.304, 14.798], [3.383, 10.249, 10.673], [0.052, 1.335, 16.017]]}, "structure_after_r2SCAN": {"cell_angstrom": [10.5, 10.5, 29.0], "elements": "O Si O Si O O O Si O O Si Si O O Si Si O Si O Si O O O O O O Si O O Si Si O Si O O O O O O O O O Si O Si Si Si Si O O O O O O O O Si Si O O O O Si Si O O Si O O O O Si O O Hf O Hf O O O O O O O Hf Hf O Hf O O O O O O O O O O O Hf O Hf O O O Hf Hf O Hf O Hf O O O O Hf O O O O O Hf Hf Hf O Hf O Hf O O O O O Hf Hf O Hf Hf Hf O Hf O Hf O Rb O Mg O O O O Mg Rb Mg O Rb Rb Mg", "tags": "10011010111001110001011000111001110010000001100101111000100010110011111012112111111111122212211122222221211122212221212122211111222121122221112211111111111111", "positions_angstrom": [[5.866, 0.976, 12.315], [8.084, 5.656, 6.747], [2.458, 1.23, 7.943], [0.315, 1.368, 12.436], [4.148, 6.056, 10.025], [4.621, 7.228, 5.652], [2.53, 3.027, 9.973], [8.967, 0.831, 7.331], [4.225, 7.145, 12.36], [5.804, 8.322, 10.686], [2.814, 3.33, 11.553], [7.81, 8.662, 6.948], [7.625, 8.585, 8.581], [8.457, 6.694, 10.904], [3.281, 6.335, 11.358], [6.648, 9.263, 9.679], [8.011, 5.58, 8.375], [2.859, 3.557, 5.914], [8.404, 7.239, 6.42], [8.324, 6.605, 12.563], [5.014, 1.647, 7.39], [7.492, 8.86, 12.436], [8.67, 4.991, 12.852], [6.356, 9.006, 6.316], [0.539, 3.223, 8.111], [4.599, 8.04, 8.115], [5.834, 2.338, 11.459], [9.17, 4.318, 10.329], [6.67, 6.67, 12.854], [5.016, 5.669, 6.066], [3.93, 6.607, 8.541], [7.49, 10.444, 10.434], [1.244, 7.382, 9.385], [2.671, 4.932, 11.929], [9.648, 1.973, 6.382], [4.716, 5.544, 7.644], [0.69, 0.622, 10.921], [10.43, 6.488, 9.099], [6.643, 5.344, 5.982], [5.637, 10.237, 8.905], [2.336, 6.854, 8.299], [2.965, 3.714, 7.525], [6.07, 1.26, 8.536], [7.14, 3.232, 11.818], [5.796, 7.993, 12.332], [10.417, 3.417, 6.593], [4.815, 8.59, 6.586], [8.437, 9.859, 11.601], [9.85, 0.458, 8.626], [9.562, 9.12, 10.689], [9.222, 0.269, 12.633], [9.77, 2.668, 12.272], [1.954, 7.218, 10.877], [3.967, 4.629, 5.319], [7.546, 1.38, 7.889], [0.984, 8.976, 9.191], [5.678, 0.175, 13.779], [3.644, 0.997, 6.801], [3.87, 9.921, 6.371], [9.304, 4.615, 6.362], [4.411, 3.055, 11.825], [1.226, 3.705, 5.61], [9.017, 5.806, 9.662], [8.699, 3.747, 11.786], [8.76, 9.914, 6.543], [3.258, 1.998, 5.554], [10.511, 10.107, 9.832], [5.159, 9.179, 13.276], [5.819, 2.154, 9.849], [9.275, 7.433, 13.547], [0.778, 0.739, 13.828], [2.073, 2.758, 8.478], [2.128, 2.506, 15.938], [3.96, 8.728, 21.445], [9.23, 3.247, 17.715], [9.163, 7.354, 19.513], [2.208, 7.614, 21.73], [2.236, 7.37, 19.54], [2.277, 2.088, 19.57], [2.16, 4.875, 19.234], [7.291, 9.825, 17.56], [10.966, 1.923, 17.75], [5.719, 2.066, 19.645], [4.149, 9.848, 17.542], [3.994, 0.675, 19.172], [3.898, 5.941, 19.086], [5.72, 10.025, 19.519], [10.959, -0.299, 22.833], [9.207, 3.799, 23.259], [5.706, 3.798, 23.266], [3.984, 7.338, 17.555], [9.21, 0.993, 23.208], [2.21, 9.053, 23.257], [5.709, 7.334, 19.588], [1.767, 2.447, 12.343], [10.974, 7.582, 17.556], [10.958, 8.729, 21.444], [9.207, 9.051, 23.259], [5.708, 6.242, 23.209], [3.96, 4.948, 22.835], [10.955, 0.952, 21.248], [3.96, -0.302, 22.836], [2.205, 6.243, 23.202], [1.795, 10.021, 16.39], [2.204, 0.994, 23.205], [11.004, 0.734, 19.26], [10.944, 6.0, 19.016], [9.13, 2.066, 19.549], [7.458, -0.301, 22.835], [3.961, 3.479, 21.444], [9.207, 2.363, 21.733], [9.365, 9.65, 15.948], [7.454, 3.48, 21.446], [3.96, 0.952, 21.253], [5.709, 9.05, 23.262], [2.207, 3.284, 17.738], [7.453, 6.202, 21.253], [7.413, 7.298, 17.525], [7.456, 8.73, 21.443], [10.929, 4.517, 17.413], [10.958, 6.201, 21.249], [9.207, 7.614, 21.733], [7.457, 4.948, 22.837], [2.341, 8.656, 17.742], [5.714, 4.831, 19.441], [9.073, 8.563, 17.61], [9.233, 4.839, 19.242], [5.708, 8.601, 18.045], [2.211, 3.801, 23.259], [3.96, 6.202, 21.251], [5.712, 0.993, 23.211], [7.39, 4.448, 17.5], [9.21, 6.24, 23.203], [5.696, 3.373, 18.079], [7.517, 5.917, 19.085], [10.959, 3.477, 21.444], [5.708, 7.612, 21.734], [2.21, 2.363, 21.732], [10.959, 4.949, 22.832], [4.095, 1.966, 17.646], [7.455, 0.667, 19.159], [9.388, 10.058, 18.942], [5.707, 2.362, 21.736], [7.457, 0.954, 21.251], [0.564, 4.302, 14.444], [4.028, 4.489, 17.537], [3.343, 0.888, 16.036], [9.269, 2.313, 15.927], [7.262, 1.923, 17.608], [7.076, 0.03, 14.566], [4.564, 0.905, 14.611], [8.627, 9.289, 14.154], [1.458, 8.576, 13.901], [7.989, 0.77, 16.084], [2.148, 10.044, 19.198], [6.127, 4.487, 14.51], [3.424, 10.305, 10.897], [0.521, 1.126, 15.738]]}, "run_times": ["melt and quench of 2 cells with the learned potential PET-MAD, 64 runs (158 atoms): 4,064 to 5,571 s each on 4 vCPUs (AMD EPYC).", "r²SCAN relaxation, 126 runs (158 atoms): 115 to 1,168 s each on 16 vCPUs (AMD EPYC, Intel Xeon).", "HSE06 single point, 4 runs (158 atoms): 514 to 966 s each on 16 vCPUs (AMD EPYC, Intel Xeon)."]}